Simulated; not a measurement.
{"formula": "Zn2PtO4", "space_group": "P4_322", "property": "Seebeck coefficient against doping and temperature", "of": {"carriers": "electrons"}, "method": {"name": "Boltzmann equation at a constant relaxation time, on r²SCAN's bands with spin–orbit coupling", "program": "The DFT code and BoltzTraP2 26.3.1", "known_error": "In our only tests with gaps over 1 eV in r²SCAN, on three oxides and TiCoSb, whose gaps reach 2.2 eV, it fell short of all 14 measured coefficients, typically by a third. Our checks add no k-points between the lines that a note describes, so a value can occasionally be off by several times what they show, above all where many bands cross near an edge, as in a supercell."}, "notes": ["Each mass is that of one parabolic band with as many electrons and the same conductivity or Seebeck coefficient.", "The values without an axis are for grains of all orientations side by side.", "While one sign of carrier conducts, the coefficient depends on how the relaxation time changes with energy, and not on its length. The second set of values has scattering in proportion to the density of states, which in doped crystals missed measurements by more, nearly always falling short, and sometimes had the wrong sign.", "The highest power factor is sought among the dopings of 10¹⁷ to 10²¹ per cm³ that give the coefficient the carriers' own sign, and leave the Fermi level within 0.5 eV of the gap.", "Doping only moves the Fermi level in the static crystal's bands, which is crude at 10²¹ per cm³. Phonon drag and polarons are left out, and whether the crystal can be so doped or so heated isn't calculated.", "The remaining notes are on the crystal's structure and ground state.", "The gap of an oxide of Zn, Cd, In or tetravalent Sn in r²SCAN is often half the real one."], "structure": {"cell": {"a": 6.051, "c": 8.512}, "sites": [["Zn", "4a", 0, 0.2298, 0], ["Zn", "4c", 0.2529, 0.2529, 0.625], ["Pt", "4b", 0.5, 0.2449, 0], ["O", "8d", 0.0148, 0.2609, 0.2442], ["O", "8d", 0.2554, 0.4775, 0.013]], "relaxed_in": "r²SCAN", "starting_structure": "a guess, made by putting other elements into another crystal's structure, and relaxing or resizing it with learned potentials"}, "values": {"net_doping_per_cm3": [1e+18, 1e+19, 1e+20, 1e+21], "seebeck_coefficient_microvolt_per_K": {"300 K": [-579, -382, -196, -54], "600 K": [-668, -470, -275, -102], "900 K": [-720, -522, -325, -142]}, "seebeck_coefficient_with_scattering_by_density_of_states_microvolt_per_K": {"300 K": [-515, -319, -144, -27], "600 K": [-612, -415, -222, -53], "900 K": [-664, -466, -270, -84]}, "seebeck_coefficient_by_axis_microvolt_per_K": {"a": {"300 K": [-580, -383, -196, -53], "600 K": [-667, -469, -273, -98], "900 K": [-716, -518, -321, -136]}, "c": {"300 K": [-566, -369, -190, null], "600 K": [-711, -514, -325, -194], "900 K": [-810, -612, -417, -241]}}, "conductivity_over_relaxation_time_1e18_per_ohm_m_s": {"300 K": [0.027, 0.27, 2.6, 22], "600 K": [0.023, 0.23, 2.3, 19], "900 K": [0.019, 0.18, 1.8, 15]}, "conductivity_over_relaxation_time_by_axis_1e18_per_ohm_m_s": {"a": {"300 K": [0.039, 0.39, 3.8, 31], "600 K": [0.034, 0.34, 3.3, 27], "900 K": [0.027, 0.26, 2.6, 21]}, "c": {"300 K": [0.0024, 0.024, 0.22, 1.9], "600 K": [0.0022, 0.022, 0.22, 2.4], "900 K": [0.0025, 0.025, 0.25, 2.7]}}, "fermi_level_above_the_conduction_band_bottom_eV": {"300 K": [-0.11, -0.04, 0.02, 0.17], "600 K": [-0.27, -0.15, -0.03, 0.15], "900 K": [-0.47, -0.29, -0.11, 0.1]}, "conductivity_mass_in_electron_masses": {"300 K": [1.1, 1.1, 1.1, 1.3], "600 K": [1.2, 1.2, 1.2, 1.5], "900 K": [1.5, 1.5, 1.6, 1.9]}, "seebeck_mass_in_electron_masses": {"300 K": [1.9, 2.0, 2.0, 1.8], "600 K": [1.9, 1.9, 1.9, 1.8], "900 K": [1.9, 1.9, 1.9, 1.9]}, "highest_power_factor_over_relaxation_time_1e10_W_per_m_K2_s": {"300 K": 11, "600 K": 23, "900 K": 31}, "doping_at_that_power_factor_per_cm3": {"300 K": 2e+20, "600 K": 4e+20, "900 K": 6e+20}, "seebeck_coefficient_at_that_power_factor_microvolt_per_K": {"300 K": -146, "600 K": -162, "900 K": -176}, "gap_of_these_bands_eV": 2.15}, "ground_state": {"method": "r²SCAN", "program": "dft", "energy_above_hull_meV_per_atom": 0, "magnetic_order": "none"}, "notes_on_the_results": {"notes": ["The bands have a gap of 2.15 eV, against a gap of 2.20 eV without spin–orbit coupling.", "Within 0.3 eV of their bottom, the conduction bands have minima at A (one valley), at A (one valley, 0.04 eV higher) and at M (one valley, in one spin–orbit branch, 0.16 eV higher). Valleys with a barrier of under 15 meV between them count as one. Where the coupling parts the spins, a valley that is named for a point may lie beside it. Where two bands cross, the interpolation can make the crossing look like a valley.", "The sums count the calculated bands' states within 1.2 eV of the band edges, with BoltzTraP2's limit on the Fermi function's argument (fd._FD_XMAX) set to 60. For the second set, our script finds the mean squared velocity at each energy in bins of 0.005 meV, on up to eight randomly shifted k-meshes.", "BoltzTraP2 interpolated the bands from 151 k-points that symmetry leaves distinct, and misses further points near the edges by about 1 meV. The crystal's lattice planes lie up to 8.5 Å apart, so each k-point near a band edge was put on a line of 12 across the zone, at right angles to those planes. As a check, the sums were repeated with lines of half as many, and with a Fourier series that is smoother from one line to the next, each time with other random shifts. That changes the given tables of Seebeck coefficients and conductivities by 4% or less, with a coefficient's size taken as at least 86 μV/K and at most 500. Any that it changes by over 5%, or doesn't give, is null, as is an axis's coefficient wherever its conductivity is. So is any mass or power factor that rests on one, or itself changes by over 10%, or whose best doping isn't settled."]}, "run_times": {"this_property": ["r²SCAN+SOC single point with band energies, 3 runs (28 atoms, 36 k-points): from 23 s (bands at 20 k-points) to 1.8 min (bands at 43 k-points) on 16 vCPUs, summing to 3.3 min.", "r²SCAN+SOC single point with band energies (28 atoms, 36 k-points, bands at 93 k-points): 3.4 min on 16 vCPUs (Intel Xeon).", "BoltzTraP2, band interpolation and Boltzmann transport, 3 runs (28 atoms, 42 bands): from 33 s to 50 s (both of those: 151 irreducible k-points) on 4 vCPUs (AMD EPYC), summing to 2.2 min.", "BoltzTraP2, band interpolation and search for valleys (28 atoms, 42 bands, 64 irreducible k-points): 3 s on 4 vCPUs (AMD EPYC).", "Together these used 1.9 vCPU-hours."]}}